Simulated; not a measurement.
{"formula": "PbSnTe2", "space_group": "R3m", "property": "large polarons", "method": {"name": "r²SCAN+rVV10, by Fröhlich's model and Feynman's solution of it, from the band masses, the Born charges and the vibrations at Γ, with the response to a field in r²SCAN", "program": "dft", "known_error": "In our tests on six simple semiconductors and halides, the electrons' coupling lay within 20% of the value that follows from measurements in five (listed by Devreese, arXiv:cond-mat/0004497) and was half of it in CuCl (whose measured phonon we took from memory), and holes, edges of d or f bands and compounds of Pb, Bi or Po weren't tested."}, "notes": ["Spin–orbit coupling is left out. Where an edge is made of the levels of Pb or Sn or Te, other than s levels, it can change that carrier's mass severalfold, and the other values change with the mass.", "Masses are in electron masses, at the polar phonons' energy from each band edge, and α is the Fröhlich coupling. The model leaves out short-range forces, which can trap a carrier whatever its α.", "Here k is in the reciprocal vectors of the cell that is given.", "The remaining notes are on the crystal's structure and ground state.", "Without spin–orbit coupling, the gap in r²SCAN+rVV10 of a compound of Pb, Bi or Po can be far wider than the real one, as it is in PbTe and Bi₂Te₃.", "With spin–orbit coupling a gap in r²SCAN+rVV10 is usually too narrow, so it needn't be nearer the real one than the gap without."], "caution": "Some of these results are doubtful; see the notes after them.", "values": {"electron_frohlich_coupling": 0.367, "electron_polaron_binding_meV": 5.7, "electron_polaron_mass_m_e": 0.24, "hole_frohlich_coupling": null, "hole_polaron_binding_meV": null, "hole_polaron_mass_m_e": null, "mean_longitudinal_polar_phonon_meV": 15}, "structure": {"cell": {"a": 4.42, "c": 24.235}, "sites": [["Pb", "3a", 0, 0, 0], ["Sn", "3a", 0, 0, 0.172], ["Te", "3a", 0, 0, 0.5937], ["Te", "3a", 0, 0, 0.7713]], "relaxed_in": "r²SCAN+rVV10", "starting_structure": "a calculated one from the Alexandria database"}, "ground_state": {"method": "r²SCAN+rVV10", "program": "dft", "energy_above_hull_meV_per_atom": 58, "magnetic_order": "none"}, "notes_on_the_results": {"notes": ["ε∞ is 19.91 and ε₀ is 39.3, and 1/ε∞ − 1/ε₀, as a mean over directions, is 0.0248. The longitudinal polar modes that screen most lie between 13 and 17 meV.", "Electrons, at a point near k = (0.17, 0.41, 1): the conductivity mass is 0.23, and α uses ⟨√m⟩² = 0.24. Summed over the polar modes, α is 0.37, and with a mean phonon of 15 meV the length √(ħ/2mω) is 32.0 Å. The polaron is bound by 5.7 meV, and its mass is 0.24. By direction and band, the masses run from about 0.15 to 0.49 or more, so one mass stands for them only roughly. Another valley at a point near k = (0.42, 0, 0.96), 0.13 eV further from the gap, is left out.", "Holes, at Γ: the conductivity mass is 0.61, and α uses ⟨√m⟩² = 0.70. Summed over the polar modes, α is 0.63, and with a mean phonon of 15 meV the length √(ħ/2mω) is 18.8 Å. The polaron is bound by 9.7 meV, and its mass is 0.69. With the band's anisotropy, the coupling is taken to add to the polaron's mass as α = 0.75 would in a round band. By direction and band, the masses run from about 0.25 to 1.1 or more, so one mass stands for them only roughly. None of these numbers for the holes counts as a value, since in r²SCAN+rVV10 another valley at a point near k = (0, 0.16, 1.37), or a flat stretch of the band, lies within 0.05 eV of their edge, and the model leaves that out.", "With so narrow a calculated gap, ε∞ and a light band's mass can be far off, and the polarons' values with them.", "Spin–orbit coupling closes the gap in r²SCAN+rVV10, so these values, which leave it out, may be far off.", "The remaining notes are on the crystal's structure and ground state.", "Another structure of this formula, one from the Materials Project in space group R-3m, lies 53 meV per atom below the crystal."]}, "run_times": {"this_property": ["r²SCAN+rVV10 finite-difference Γ-point phonons with their ground state (4 atoms, 196 k-points): 21 s on 16 vCPUs (AMD EPYC).", "r²SCAN DFPT permittivity and Born charges with their ground state (4 atoms, 196 k-points, 784-point k-mesh for the density and further k-points of its own for the field's response): 97 s on 4 vCPUs (AMD EPYC).", "r²SCAN+rVV10 single point with band energies, 8 runs (4 atoms, 196 k-points): from 7 s (bands at 11 k-points) to 26 s (bands at 197 k-points) on 4 vCPUs (AMD EPYC), summing to 87 s.", "Together these used 18 vCPU-minutes."]}}